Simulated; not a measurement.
{"material": "amorphous Si₄₉Te₅₁", "nominal_atomic_percent": {"Si": 49.0, "Te": 51.0}, "how_its_cells_were_made": "A learned potential (a NEP) cooled 6 melts of about 100 atoms (starting temperature 1200 K) at 0.7 K/ps, under 0.3 GPa, and another, PET-MAD, annealed them. VASP, in r²SCAN+rVV10 without spin, then relaxed each glass's atoms and volume at 0 K. The melts were cooled under a load, which was chosen to bring six trial glasses near their measured densities. So fast a quench leaves more disorder than a real glass has, and the composition may really crystallise or unmix.", "cell": "Number 1 of 6. One cell's values scatter about the glass's.", "atoms_in_the_cell": {"Si": 49, "Te": 51}, "structure": {"method": "A learned potential's quench, last relaxed in r²SCAN+rVV10 by our DFT code.", "cubic_cell_side_angstrom": 14.658, "positions_angstrom": {"Si": [[14.08, 3.6, 0.43], [4.99, 13.79, 12.44], [4.82, 9.11, 8.84], [7.34, 11.23, 10.81], [2.77, 10.97, 12.9], [7.95, 7.4, 4.28], [2.25, 3.89, 2.12], [13.43, 14.37, 5.7], [4.61, 9.51, 12.95], [6.28, 11.34, 5.82], [8.51, 5.12, 4.42], [7.48, 3.67, 2.82], [2.27, 7.05, 11.47], [0.37, 10.17, 0.9], [7.66, 6.16, 7.97], [12.38, 7.03, 4.0], [6.2, 10.6, 14.39], [1.48, 12.71, 3.87], [5.57, 11.09, 3.53], [9.42, 2.69, 14.27], [10.2, 3.13, 12.05], [7.74, 13.85, 3.33], [7.13, 10.38, 1.92], [13.12, 13.99, 12.67], [5.21, 3.61, 3.53], [0.55, 10.25, 13.12], [13.18, 1.62, 13.99], [14.18, 7.6, 7.38], [8.74, 14.39, 12.29], [2.91, 7.81, 9.25], [7.68, 5.64, 10.24], [13.08, 0.73, 10.55], [12.97, 10.93, 1.62], [12.92, 7.28, 1.64], [9.35, 8.63, 5.74], [5.82, 9.47, 10.91], [2.96, 12.47, 0.03], [1.35, 4.61, 8.75], [7.84, 9.95, 6.97], [12.58, 11.04, 3.97], [9.41, 1.33, 10.79], [7.54, 4.39, 6.45], [14.26, 1.13, 8.48], [7.68, 2.04, 9.42], [11.55, 9.07, 4.96], [6.48, 8.12, 7.54], [2.02, 11.53, 1.91], [5.25, 12.71, 14.52], [6.9, 13.5, 11.14]], "Te": [[10.08, 5.42, 11.06], [5.4, 3.11, 5.99], [3.93, 7.13, 13.41], [12.28, 5.39, 0.04], [1.8, 0.03, 14.21], [13.98, 11.79, 11.53], [2.07, 4.54, 11.13], [14.57, 13.39, 7.73], [11.04, 4.81, 4.21], [0.14, 0.17, 3.65], [12.77, 3.02, 11.82], [8.4, 10.75, 13.11], [3.38, 13.48, 5.23], [10.72, 12.93, 12.81], [8.06, 4.62, 0.52], [3.29, 12.51, 10.98], [7.55, 1.01, 14.09], [0.21, 10.86, 5.07], [7.36, 13.68, 5.81], [3.11, 5.95, 7.55], [3.82, 5.67, 2.96], [13.5, 13.23, 0.65], [0.74, 7.74, 1.45], [7.89, 8.0, 1.83], [11.36, 13.02, 5.02], [10.99, 0.12, 9.27], [5.59, 7.77, 5.18], [9.17, 2.79, 7.52], [6.13, 3.69, 10.56], [13.62, 5.52, 8.75], [9.12, 12.02, 2.18], [3.95, 1.36, 12.96], [12.42, 9.39, 7.33], [5.36, 13.5, 2.38], [0.03, 6.72, 5.06], [3.63, 1.87, 2.63], [8.79, 1.54, 3.47], [7.59, 7.73, 11.63], [11.19, 1.45, 0.91], [4.2, 11.16, 7.3], [3.55, 9.73, 2.87], [11.53, 9.14, 0.53], [9.05, 11.11, 8.91], [14.65, 7.98, 12.12], [10.02, 6.96, 7.57], [1.77, 4.18, 14.35], [12.86, 2.04, 6.53], [1.87, 2.2, 8.16], [6.19, 0.03, 9.0], [14.5, 3.74, 2.92], [1.06, 9.3, 8.43]]}}, "density": {"method": "The volume that VASP's r²SCAN+rVV10 gave after the learned potential's quench.", "known_error": "It was about 4% under the measured density in 32 chalcogenide glasses and films.", "g_per_cm3": 4.16}, "thermal_conductivity": {"method": "Calculated by the harmonic theory of Allen and Feldman, in r²SCAN+rVV10 without spin, by our plane-wave PAW DFT code. That relaxed the cell's atoms again at its volume, to 0.003 eV/Å, and found its force constants by perturbation theory, at 300 eV and Γ. They were interpolated to 4×4×4 wavevectors, with the long-ranged forces of the Born charges. A mode's diffusivity sums its couplings to the others by the heat flux, and we gave that sum's delta function a Gaussian's standard deviation of 0.48 meV, which is four spacings of the lower half of the modes. The modes have Bose–Einstein statistics, and the structure is frozen at every temperature. Anharmonicity, the long free paths of sound waves, any electrons' heat and a film's interfaces are left out.", "known_error": "It usually reads low, and it failed its check on changes. For about 35 chalcogenide glasses and films at room temperature, it gave a median of about 0.75 of the measured value, and 0.6 to 1.15 for eight in ten. Most bulk selenides read about 0.7, as did Ge₂Sb₂Te₅, the best-measured film, while one laboratory's films and two Te-rich glasses mostly read high. It followed the changes among bulk Ge–Ga–Se glasses, but among like tellurides it did worse than assuming none. Other temperatures are unchecked, and many such glasses soften or crystallise below 600 K.", "at_300_k_w_per_m_k": 0.145, "along_x_y_and_z_at_300_k_w_per_m_k": [0.136, 0.15, 0.15], "by_temperature_w_per_m_k": {"100 K": 0.122, "150 K": 0.133, "200 K": 0.139, "250 K": 0.143, "300 K": 0.145, "400 K": 0.148, "500 K": 0.149, "600 K": 0.15}}, "dielectric_response": {"method": "Perturbation theory in r²SCAN+rVV10 by our DFT code, on one shifted k-point, with the ions' part from the harmonic modes at Γ. One soft mode can dominate that part in a cell.", "known_error": "These weren't checked against measurements, and defect levels in a quenched cell's gap can inflate them. In 99 chalcogenide cells the electronic constant was a median 6% above that of a method in VASP, and the static one 9%. In this cell, the program warned that the k-points may be too few for this response.", "electronic_dielectric_constant": 10.3, "static_dielectric_constant": 13.2, "mean_born_charges_e": {"Si": 1.12, "Te": -1.08}}, "run_times": ["r²SCAN+rVV10 relaxation, perturbation theory with a field and Allen–Feldman sums in our DFT code (100 atoms): 728 s on 16 vCPUs (AMD EPYC)."]}